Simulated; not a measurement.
{"formula": "La3Ir2Zn", "space_group": "Pnma", "property": "electric field gradients and quadrupole couplings", "method": {"name": "r²SCAN", "program": "dft", "known_error": "These runs use's own PAW data, which differ from the ground state's."}, "notes": ["The gradients are for atoms at rest. Vzz is the tensor's principal value of largest size. A coupling is the size of eQVzz/h, for the isotope's tabulated quadrupole moment Q (Stone, IAEA, INDC(NDS)-0833, 2021). A site's number counts its element's sites in the structure's order.", "Spin–orbit coupling is left out, which can move the gradients at and beside Ir. In our tests it moved some heavy elements' by next to nothing, and Bi's in Bi₂Se₃ by over half.", "At La1, La2, La3 and Zn, a coarser mesh of k-points may change the gradient by up to a quarter, or by 0.04 × 10²¹ V/m² where it is small."], "caution": "Some of these results are doubtful; see the notes after them.", "values": {"sites": {"La1": {"Vzz_1e21_V_per_m2": -6.34, "asymmetry": 0.52, "isotope": "139La", "quadrupole_coupling_size_MHz": 31.6, "highest_NQR_line_MHz": 6.58}, "La2": {"Vzz_1e21_V_per_m2": -11.6, "asymmetry": 0.64, "isotope": "139La", "quadrupole_coupling_size_MHz": 57.8, "highest_NQR_line_MHz": 11.8}, "La3": {"Vzz_1e21_V_per_m2": 10.7, "asymmetry": 0.35, "isotope": "139La", "quadrupole_coupling_size_MHz": 53.5, "highest_NQR_line_MHz": 11.3}, "Ir1": {"Vzz_1e21_V_per_m2": -30.9, "asymmetry": 0.4, "Vzz_axis": "at 39° to its shortest bond (to Zn)", "isotope": "191Ir", "quadrupole_coupling_size_MHz": 609, "highest_NQR_line_MHz": 312}, "Ir2": {"Vzz_1e21_V_per_m2": -22.4, "asymmetry": 0.98, "isotope": "191Ir", "quadrupole_coupling_size_MHz": 442, "highest_NQR_line_MHz": 254}, "Zn": {"Vzz_1e21_V_per_m2": 7.99, "asymmetry": 0.29, "isotope": "67Zn", "quadrupole_coupling_size_MHz": 23.6, "highest_NQR_line_MHz": 6.95}}}, "structure": {"cell": {"a": 12.323, "b": 4.122, "c": 12.014}, "sites": [["La", "4c", 0.0654, 0.25, 0.1265], ["La", "4c", 0.1923, 0.25, 0.8284], ["La", "4c", 0.3798, 0.25, 0.0775], ["Ir", "4c", 0.3198, 0.25, 0.488], ["Ir", "4c", 0.481, 0.25, 0.8177], ["Zn", "4c", 0.1295, 0.25, 0.3799]], "relaxed_in": "r²SCAN", "starting_structure": "a calculated one from the Alexandria database"}, "ground_state": {"method": "r²SCAN", "program": "dft", "energy_above_hull_meV_per_atom": 24, "magnetic_order": "none"}, "notes_on_the_results": {"notes": ["By Löwdin's projections in the DFT code, Ir1's d orbitals hold 8.17 electrons, and dxy + dx²−y² − (dxz + dyz)/2 − dz² is −0.01, with z along the axis of Vzz; Ir2's d orbitals hold 8.24 electrons, and dxy + dx²−y² − (dxz + dyz)/2 − dz² is +0.01, with z along the axis of Vzz. These counts move charge from anions to cations, so they compare only between sites with like neighbours, and to about 0.03 electron. A positive imbalance makes Vzz more positive, but uneven p orbitals, which aren't counted, often outweigh it.", "The gradient at Ir1 and Ir2 is less sure than the known error says.", "Where the asymmetry is near 1, Vzz's sign and axis say little."]}, "run_times": {"this_property": ["r²SCAN single point with electric field gradients (24 atoms, 320 k-points): 54 s on 16 vCPUs (Intel Xeon).", "r²SCAN single point with electric field gradients on a coarser k-mesh as a check (24 atoms, 144 k-points): 2.5 min on 4 vCPUs (Intel Xeon).", "r²SCAN single point (24 atoms, 144 k-points): 68 s on 16 vCPUs (Intel Xeon).", "Together these used 43 vCPU-minutes."]}}